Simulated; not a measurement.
{"material": "amorphous Si₅₈Y₃₅Al₇ oxynitride with 30% N", "family": "silicate, aluminate and oxynitride glasses", "design": {"Al": 7, "Mg": 0, "Sr": 0, "La": 0, "Y": 35, "Sc": 0, "Ta": 0, "Ti": 0, "nitrogen": 30}, "nominal_atomic_percent": {"Si": 22.69, "Y": 13.69, "Al": 2.74, "O": 42.62, "N": 18.27}, "method": "A learned potential (a NEP fitted to r²SCAN) cooled 16 melts of about 400 atoms from 3940 K at 7 K/ps in LAMMPS. Anions were kept from pairing in the melts, and any percentage of N in the name is of the anions. The densities and neighbours are the potential's, at 300 K, over the 16 that stayed amorphous. The mean coordination counts the anions around a cation, which lie within 2.4 Å of Al, 2.1 Å of Si and 3 Å of Y, or 0.1 Å more for nitrogen. The neighbours are counted in the same way. The rest are means over small cells, which the potential quenched faster. r²SCAN in the DFT code relaxed the atoms without spin, in a cell whose volume the potential had set, and HSE06 was run on the result. A gap lies between a cell's highest filled and lowest empty levels at Γ, so tail and defect states count. The formation energy is from the elements' crystals and O₂ and N₂ molecules, with no correction. The quench is many orders of magnitude faster than any real melt's, and the glass has no hydrogen or pores, so a deposited film may be denser or lighter. This composition may crystallise, unmix or lose nitrogen when it is really melted.", "check_against_measurements": {"summary": "This method's density was compared with 56 measurements on bulk silicate, aluminate and oxynitride glasses, of which 23 were new after the potential's last refit. It was 4% low on average and 11% low at worst, in the only glass with Ta, and a change between two glasses was off by 3.7% (root mean square). Only one glass had Ti, and every one with nitrogen also had Mg, Sr, Sc, Y or La. The number density is the same quantity over the known mean mass, so it has the same errors. No deposited film was compared, and nor was any gap, formation energy or coordination number.", "properties": {"density": {"bar": "met", "least_change_taken_as_resolved": "8%"}, "number density": {"bar": "met", "least_change_taken_as_resolved": "8%"}}}, "density_g_per_cm3": {"mean": 3.688, "standard_error": 0.008}, "atoms_per_nm3": {"mean": 77.509, "standard_error": 0.177}, "mean_coordination": {"mean": 4.93, "standard_error": 0.008}, "formation_energy_ev_per_atom": {"mean": -2.63, "standard_error": 0.013}, "r2scan_gap_ev": {"mean": 3.554, "standard_error": 0.078}, "hse06_gap_ev": {"mean": 4.445, "standard_error": 0.078}, "each_glass_density_g_per_cm3": [3.703, 3.666, 3.7, 3.657, 3.716, 3.698, 3.676, 3.672, 3.712, 3.747, 3.637, 3.631, 3.7, 3.701, 3.705, 3.686], "neighbours": {"Al": {"O": {"number": 2.96, "distance_angstrom": 1.807}, "N": {"number": 1.24, "distance_angstrom": 1.887}}, "Si": {"O": {"number": 2.252, "distance_angstrom": 1.653}, "N": {"number": 1.751, "distance_angstrom": 1.722}}, "Y": {"O": {"number": 5.079, "distance_angstrom": 2.386}, "N": {"number": 1.533, "distance_angstrom": 2.508}}}, "small_cells": {"asked": 6, "relaxed": 6, "with_hse06": 6, "whose_relaxation_ended_early": 0, "with_crystalline_order": 0}, "run_times": ["a learned potential's quench at 7 K/ps in LAMMPS, 4 melts to a run, 4 runs (399 to 401 atoms): 5,465 to 5,911 s each on 4 vCPUs (AMD EPYC).", "a learned potential's quench of 6 small cells in LAMMPS (82 atoms): 222 s on 4 vCPUs (AMD EPYC).", "r²SCAN relaxation, 6 runs (79 to 82 atoms): 23 to 107 s each on 16 vCPUs (AMD EPYC, Intel Xeon).", "r²SCAN single point, 6 runs (79 to 82 atoms): 6 to 11 s each on 16 vCPUs (AMD EPYC).", "HSE06 single point, 6 runs (79 to 82 atoms): 14 to 26 s each on 16 vCPUs (AMD EPYC, Intel Xeon)."]}